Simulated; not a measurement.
{"formula": "AgHg2PaI6", "space_group": "P-3m1", "property": "relaxed structure and formation energy", "method": {"name": "r²SCAN+rVV10", "program": "dft", "known_error": "On compounds of Pa to Cm in our tests, with or without rVV10, it missed over 50 measured formation enthalpies by 0.07 to 0.08 eV per atom and 147 volumes by 2.2% on average. Its competing phases and elements may have used any of our builds. Put on one zero, their energies agreed within 0.13 meV per atom in nine of ten, but about one magnetic run in fifty ended in another state."}, "notes": ["The values with spin–orbit coupling rest on a further run, with no atom moved. All the others leave it out. With Pa to Cm we haven't tested the coupling's effect on the formation energy against measurement, and it can differ much between functionals and between programs.", "The hull is built from a list of measured and predicted phases of these elements, in the same method. Most of those were relaxed by a learned potential and then loosely by DFT, which in a few left the potential's cell as it was.", "In our tests the cohesive energies of 22 transition metals missed by 0.4 eV per atom on average, and a compound carries its elements' errors in proportion.", "In our tests the cohesive energies of Th to Cm missed by up to 1 eV per atom.", "Our list of phases has no other structure of this formula, so none was compared.", "Few compounds of Pa have been made, so a missing competing phase is likelier than usual.", "Protactinium has no stable isotope, so this crystal is radioactive.", "Where empty 5f levels set the gap, that in r²SCAN+rVV10 can be far narrower than a hybrid functional's, and we haven't tested it against measurement.", "With spin–orbit coupling a gap in r²SCAN+rVV10 is usually too narrow, so it needn't be nearer the real one than the gap without."], "structure": {"cell": {"a": 8.168, "c": 6.945}, "sites": [["Ag", "1a", 0, 0, 0], ["Hg", "2d", "1/3", "2/3", 0.2335], ["Pa", "1b", 0, 0, 0.5], ["I", "6i", 0.1704, 0.8296, 0.7439]], "relaxed_in": "r²SCAN+rVV10", "before_relaxation": {"source": "a calculated one from the Alexandria database", "space_group": "P-3m1", "cell": {"a": 8.695, "c": 7.147}, "sites": [["Ag", "1a", 0, 0, 0], ["Hg", "2d", "1/3", "2/3", 0.2469], ["Pa", "1b", 0, 0, 0.5], ["I", "6i", 0.1603, 0.8397, 0.7399]]}}, "values": {"formation_energy_eV_per_atom": -0.626, "energy_above_hull_meV_per_atom": 54, "cohesive_energy_eV_per_atom": 2.65, "band_gap_eV": 1.21, "gap_is_direct": false, "least_direct_gap_eV": 1.22, "density_g_per_cm3": 6.21, "volume_Å3_per_atom": 40.12, "magnetic_order": "none", "formation_energy_with_spin_orbit_eV_per_atom": -0.612, "band_gap_with_spin_orbit_eV": 1.07, "least_direct_gap_with_spin_orbit_eV": 1.09, "dimensions_of_bonding": 1, "is_polar": false, "nearest_neighbours_Å": {"Pa–I": 2.95, "Ag–I": 3.0, "Hg–I": 4.09}, "neighbours": {"Ag": "6 I at 3.00 Å and 2 Pa at 3.47 Å [AgI₆ octahedron]", "Hg": "12 I (6 at 4.09, 3 at 4.11 and 3 at 4.23 Å) [HgI₁₂ anticuboctahedron]", "Pa": "6 I at 2.95 Å and 2 Ag at 3.47 Å [PaI₆ octahedron]", "I": "1 Pa at 2.95 Å, 1 Ag at 3.00 Å and 4 Hg (2 at 4.09, 1 at 4.11 and 1 at 4.23 Å)"}, "lowest_mixture_of_other_formulas": [{"formula": "HgI", "space_group": "I4/mmm", "share_of_atoms": 0.333, "formation_energy_eV_per_atom": -0.295, "structure_is_from": "the Materials Project"}, {"formula": "PaI4", "space_group": "P2_1/c", "share_of_atoms": 0.333, "formation_energy_eV_per_atom": -1.122, "structure_is_by_analogy": true}, {"formula": "PaI5", "space_group": "P-1", "share_of_atoms": 0.2, "formation_energy_eV_per_atom": -1.032, "structure_is_by_analogy": true}, {"formula": "Ag3Hg", "space_group": "Pm-3m", "share_of_atoms": 0.133, "formation_energy_eV_per_atom": -0.008, "structure_is_from": "the Materials Project"}], "energy_above_that_mixture_meV_per_atom": 54}, "notes_on_the_results": {"notes": ["DFT reaches this structure both by itself and after a learned potential has taken the relaxation's first steps. No distortion of lower symmetry was looked for, except any that an order of spins or orbitals brings, so the crystal may be unstable against one.", "Through its 6 I, Ag shares faces with 6 Hg and 2 Pa, and corners with 6 Hg. Through its 12 I, Hg shares faces with 3 Ag, 8 Hg and 3 Pa, and corners with 3 Ag, 6 Hg and 3 Pa. Through its 6 I, Pa shares faces with 2 Ag and 6 Hg, and corners with 6 Hg.", "The strongest bonds, judged by their lengths, form chains and single Hg atoms, and the shortest contact between those is I–I at 3.99 Å. That joins two of one kind of part, and not parts of different kinds.", "The formation energy is relative to fcc Ag, solid Hg, tetragonal Pa and solid I₂.", "No moments survive from a start with parallel spins.", "The band gap is indirect, from L to K. The least direct gap lies at L."]}, "run_times": {"relaxation_and_ground_state": ["The learned potential PET-MAD, first guess at the structure, which DFT may not use (10 atoms): 15 s on 4 vCPUs (AMD EPYC).", "r²SCAN+rVV10 single point, 3 runs (10 atoms): from 16 s (18 k-points) to 41 s (36 k-points, spin-polarised) on 4 vCPUs (Intel Xeon), summing to 97 s.", "r²SCAN+rVV10 relaxation, 3 runs (10 atoms): from 24 s (18 k-points, 4 steps) to 58 s (36 k-points, 8 steps) on 4 vCPUs (Intel Xeon), summing to 2.0 min.", "r²SCAN+rVV10 relaxation (10 atoms, 150 k-points, 2 steps): 9 s on 16 vCPUs (Intel Xeon).", "r²SCAN+rVV10 single point with band energies, 2 runs (10 atoms, 36 k-points): 10 s (bands at 50 k-points) and 16 s (bands at 73 k-points) on 16 vCPUs (Intel Xeon).", "r²SCAN+rVV10 single point with band energies (10 atoms, 36 k-points, bands at 21 k-points): 36 s on 4 vCPUs (Intel Xeon).", "r²SCAN+rVV10+SOC single point with band energies, 2 runs (10 atoms, 18 k-points): 17 s (bands at 10 k-points) and 27 s (with a search for the band edges over many further k-points) on 16 vCPUs (Intel Xeon).", "Together these used 39 vCPU-minutes."]}}